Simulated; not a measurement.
{"formula": "Sc2Si2O7", "space_group": "Fd-3m", "property": "Seebeck coefficient against doping and temperature", "of": {"carriers": "holes"}, "method": {"name": "Boltzmann equation at a constant relaxation time, on r²SCAN's bands with spin–orbit coupling", "program": "The DFT code and BoltzTraP2 26.3.1"}, "notes": ["BoltzTraP2 interpolated the bands from 80 k-points that symmetry leaves distinct, and misses further points near the edges by about 1 meV.", "Each mass is that of one parabolic band with as many holes and the same conductivity or Seebeck coefficient.", "While one sign of carrier conducts, the coefficient depends on how the relaxation time changes with energy, and not on its length. The second set of values has scattering in proportion to the density of states, which in doped crystals missed measurements by more, nearly always falling short, and sometimes had the wrong sign.", "Doping only moves the Fermi level in the static crystal's bands, which is crude at 10²¹ per cm³. Phonon drag and polarons are left out, and whether the crystal can be so doped or so heated isn't calculated.", "The remaining notes are on the crystal's structure and ground state.", "The measured crystal that matches it was made under high pressure, and may be only metastable at normal pressure.", "A real form can lie above another if it is made at high pressure or temperature. DFT can also misrank two forms, as r²SCAN puts rutile above anatase, and hcp Co above bcc.", "The gap in r²SCAN is typically 20 to 30% too narrow, by our tests."], "caution": "Some of these results are doubtful; see the notes after them.", "values": {"net_doping_per_cm3": [1e+18, 1e+19, 1e+20, 1e+21], "seebeck_coefficient_microvolt_per_K": {"300 K": [766, 567, 370, 178], "600 K": [825, 627, 429, 230], "900 K": [849, 651, 452, 253]}, "seebeck_coefficient_with_scattering_by_density_of_states_microvolt_per_K": {"300 K": [744, 546, 350, 173], "600 K": [828, 629, 431, 236], "900 K": [864, 666, 468, 270]}, "conductivity_over_relaxation_time_1e18_per_ohm_m_s": {"300 K": [0.013, 0.13, 1.3, 12], "600 K": [0.012, 0.12, 1.2, 11], "900 K": [0.011, 0.11, 1.1, 10]}, "fermi_level_below_the_valence_band_top_eV": {"300 K": [-0.17, -0.11, -0.05, 0.02], "600 K": [-0.39, -0.27, -0.15, -0.02], "900 K": [-0.62, -0.44, -0.27, -0.08]}, "conductivity_mass_in_electron_masses": {"300 K": [2.1, 2.2, 2.2, 2.3], "600 K": [2.4, 2.4, 2.4, 2.5], "900 K": [2.7, 2.7, 2.7, 2.7]}, "seebeck_mass_in_electron_masses": {"300 K": [8.2, 8.2, 8.2, 7.9], "600 K": [6.5, 6.5, 6.5, 6.2], "900 K": [5.2, 5.2, 5.2, 5.0]}, "highest_power_factor_over_relaxation_time_1e10_W_per_m_K2_s": {"300 K": 39, "600 K": 60, "900 K": 66}, "doping_at_that_power_factor_per_cm3": {"300 K": 1e+21, "600 K": 1e+21, "900 K": 1e+21}, "seebeck_coefficient_at_that_power_factor_microvolt_per_K": {"300 K": 178, "600 K": 230, "900 K": 253}, "gap_of_these_bands_eV": 4.32}, "structure": {"origin_choice": 2, "cell": {"a": 9.286}, "sites": [["Sc", "16c", 0, 0, 0], ["Si", "16d", 0.5, 0.5, 0.5], ["O", "8a", 0.125, 0.125, 0.125], ["O", "48f", 0.4261, 0.125, 0.125]], "relaxed_in": "r²SCAN", "starting_structure": "a measured one from the Crystallography Open Database"}, "ground_state": {"method": "r²SCAN", "program": "dft", "energy_above_hull_meV_per_atom": 68, "magnetic_order": "none"}, "notes_on_the_results": {"notes": ["The bands have a gap of 4.32 eV, against a gap of 4.32 eV without spin–orbit coupling.", "Within 0.3 eV of their top, the valence bands have maxima at a point near k = (0.69, 0.67, 0) (12 valleys). Here k is in the reciprocal axes of the conventional cell. Valleys with a barrier of under 15 meV between them count as one.", "The highest power factor is sought among the dopings of 10¹⁷ to 10²¹ per cm³ that give the coefficient the carriers' own sign, and leave the Fermi level within 0.5 eV of the gap. At 300, 600 and 900 K it is still rising at one of those limits.", "The remaining notes are on the crystal's structure and ground state.", "The crystal lies 68 meV per atom above another structure of this formula, a measured one (COD 1528085) in space group C2/m."], "on_the_method": {"known_error": "In our only tests with gaps over 1 eV in r²SCAN, on three oxides and TiCoSb, whose gaps reach 2.2 eV, it fell short of all 14 measured coefficients, typically by a third."}}, "run_times": {"this_property": ["r²SCAN+SOC single point with band energies, 3 runs (22 atoms, 4×4×4 k-mesh): from 11 s (bands at 16 k-points) to 32 s (bands at 84 k-points) on 16 vCPUs (AMD EPYC), summing to 54 s.", "BoltzTraP2, band interpolation and Boltzmann transport (22 atoms, 16 bands, 80 irreducible k-points): 8 s on 4 vCPUs (AMD EPYC).", "BoltzTraP2, band interpolation and search for valleys (22 atoms, 16 bands, 80 irreducible k-points): 4 s on 4 vCPUs (AMD EPYC).", "Together these used 15 vCPU-minutes."]}}